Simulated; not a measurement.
{"formula": "CaCuBN", "space_group": "P4/nmm", "property": "orbital make-up of the electronic states", "method": {"name": "r²SCAN, with Löwdin's projections of the states", "program": "our DFT code", "known_error": "In our tests on 61 crystals, our DFT code and VASP agreed within 0.05 eV on a centre and 1 point on a share nine times in ten, but another choice of orbitals often changes a share by 10 to 60% of itself, and typically moves a centre by 0.1 eV, or by 0.3 for an early metal's d and 0.7 for a metal's p."}, "notes": ["Our DFT code projects the states on free atoms' orbitals, made orthogonal by Löwdin's method, and our own script averages over energy, so counts and shares are approximate.", "A shell's centre is the mean energy of the middle 80% of its filled states, over all its element's atoms, and its marks are the means around their 10% and 90% points. Its count includes its share of the bonds, so a formally empty shell has one too.", "What a shell has below the lowest energy that is counted, as in the 2s bands of N, O and F, is left out, so its count can be short.", "Energies are from the Fermi level, and states are counted down to −12 eV. A shell may have gaps between its marks, so its centre is a mean and needn't be a level. Weight in a distant band can pull a mark far out, and the centre too.", "Densities of states are of both spins, and are converged to about 5%, except beside narrow peaks and in dips. Those at the Fermi level are averaged over about 0.1 eV, so beside a steep edge they take in its tail.", "The rest of the states lies in shells that aren't named, such as most elements' outer s, or in no orbital, as between the atoms. Most metals' empty p shells aren't projected on, so their neighbours' counts and shares take in part of that weight.", "The empty d shell of Ca is projected on for the shares, and not for the counts.", "The d shell of Ca is wide enough to take in part of the neighbours' states, so its weight at the Fermi level can be too high."], "values": {"filled_shells": {"Cu 3d": {"electrons_per_atom": 9.7, "centre_eV": -3.75, "lower_mark_eV": -5.2, "upper_mark_eV": -2.8}, "B 2p": {"electrons_per_atom": 2.3, "centre_eV": -4.67, "lower_mark_eV": -7.4, "upper_mark_eV": -0.9}, "N 2p": {"electrons_per_atom": 4.4, "centre_eV": -4.29, "lower_mark_eV": -6.3, "upper_mark_eV": -2.3}}, "states_at_the_fermi_level_per_eV_per_atom": 0.23, "mean_states_per_eV_per_atom_in_ranges_from_the_fermi_level": {"−1.5 to 0 eV": 0.17, "−0.3 to 0 eV": 0.27, "0 to 0.3 eV": 0.2, "0 to 1.5 eV": 0.24}, "shares_at_the_fermi_level_percent": {"B 2p": 31, "Ca 3d": 21, "N 2p": 17, "Cu 3d": 13, "the rest": 18}, "states_at_the_fermi_level_per_eV_per_atom_of_its_element": {"Ca 3d": 0.19, "Cu 3d": 0.12, "B 2p": 0.29, "N 2p": 0.16}}, "structure": {"origin_choice": 2, "cell": {"a": 3.514, "c": 7.902}, "sites": [["Ca", "2c", 0.25, 0.25, 0.3464], ["Cu", "2a", 0.75, 0.25, 0], ["B", "2c", 0.25, 0.25, 0.8247], ["N", "2c", 0.25, 0.25, 0.6524]], "relaxed_in": "r²SCAN", "starting_structure": "a calculated one from the Alexandria database"}, "ground_state": {"method": "r²SCAN", "program": "our DFT code", "energy_above_hull_meV_per_atom": 79, "magnetic_order": "none"}, "notes_on_the_results": {"notes": ["Within 1.5 eV of the Fermi level the density of states, per eV and atom and averaged over about 0.1 eV, is highest (0.40) at −0.40 eV. It stays above half of that from −0.68 to +0.08 eV. Unaveraged, it is under 0.002, as in a gap or a very light band, from about −1.41 to −1.01 eV."]}, "run_times": {"this_property": ["Our DFT code, r²SCAN single point with density of states, 2 runs (8 atoms, 500 k-points, 3,249-point k-mesh for the density of states): 8 to 20 s each on 16 vCPUs (Intel Xeon).", "Of these, the runs added for the analysis of the shells (methods run: r²SCAN) used 5.3 vCPU-minutes.", "Of these, the runs added for the analysis of the Fermi level (methods run: r²SCAN) used 2.1 vCPU-minutes.", "A calculation may also rest on runs that weren't added for it."]}}